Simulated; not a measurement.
{"formula": "SrSbS2F", "space_group": "P-1", "property": "point defect", "of": {"defect": "N on S's site", "site": ["S", "2i", 0.1599, 0.3813, 0.3772]}, "method": {"name": "HSE06 supercell at one k-point, with the atoms held where r²SCAN+rVV10 left them after a search in PBEsol, and corrected for its size", "program": "VASP 6.6.1, with our DFT code for the band gap and the permittivities, and pydefect 0.10.1 for the correction"}, "notes": ["Charges from +1 to −1 were calculated, in a supercell of 80 atoms whose images lie 11.7 Å apart. There, at one mean-value k-point, away from Γ, VASP relaxed twelve defect structures with PBEsol, and then, with r²SCAN+rVV10, the best at each charge that the defect held. A relaxation stops, often at its first step in the second functional, once it is predicted to gain under 4 meV more in the first or 8 meV in the second, and that gain is counted. One that runs out of steps may have up to 50 meV left. The size correction (after Kumagai and Oba) uses a static permittivity of 10.0 to 14.3 by axis. Of three sites it is on the one that is lowest at a charge of −1, by 0.50 and 0.58 eV in PBEsol. Its other charges were started only there, and on another site its levels may differ. Of the four sites that S has, only three were calculated.", "VASP then ran HSE06 on three of the defect's structures and on the perfect cell, with the atoms held. Those are the states that were stable in r²SCAN or might become so, and the hybrid hasn't tested any other charge. The valence-band top is the perfect cell's highest level, moved by r²SCAN's step from its k-point to the true top, and the gap of 2.1 eV is HSE06's by our DFT code. These values leave out spin–orbit coupling, which hardly changes the ground state's gap.", "Only the nearest neighbours are listed, so longer bonds may be left out.", "The remaining notes are on the crystal's structure and ground state.", "The gap in r²SCAN+rVV10 is typically 20 to 30% too narrow, by our tests."], "structure": {"cell": {"a": 5.785, "b": 5.857, "c": 13.34, "alpha": 85.58, "beta": 86.12, "gamma": 89.84}, "sites": [["Sr", "2i", 0.2318, 0.4792, 0.106], ["Sr", "2i", 0.2682, 0.0162, 0.8939], ["Sb", "2i", 0.2295, 0.9635, 0.3688], ["Sb", "2i", 0.2735, 0.5975, 0.6318], ["S", "2i", 0.1599, 0.3813, 0.3772], ["S", "2i", 0.2186, 0.9615, 0.1909], ["S", "2i", 0.2809, 0.5278, 0.8093], ["S", "2i", 0.335, 0.0203, 0.6291], ["F", "2i", 0.0001, 0.2489, 0.9993], ["F", "2i", 0.5, 0.2516, 0.9992]], "relaxed_in": "r²SCAN+rVV10", "starting_structure": "a calculated one from the Open Quantum Materials Database"}, "values": {"host_band_gap_eV": 2.06, "stable_charges": [1, -1], "further_charges_may_be_stable": true, "transition_levels": [{"charges": "+1/-1", "above_valence_band_eV": 1.28, "below_conduction_band_eV": 0.78}]}, "ground_state": {"method": "r²SCAN+rVV10", "program": "our DFT code", "energy_above_hull_meV_per_atom": 0, "magnetic_order": "none"}, "notes_on_the_results": {"notes": ["As the Fermi level rises through the gap, the defect's charge goes from +1 to −1. (+1/−1) lies 1.28 eV above the valence-band top and 0.78 eV below the conduction-band bottom. It takes more than one electron at once, but there the charge 0 lies 0.09 eV higher, so near that a negative U isn't shown.", "Counting from the valence-band top, the study from r²SCAN+rVV10's energies, in the same gap, has (+1/0) at 1.15 eV; (0/−1) at 1.16 eV.", "At a charge of −1, it has 2 Sb at 2.01 Å, where S had 2 Sb at 2.49 to 2.52 Å, and lies 0.5 Å off the site. At a charge of +1, it has 1 S at 1.79 Å and 2 Sb at 2.11 to 2.14 Å, where S had 2 Sb at 2.49 to 2.52 Å, and lies 1.3 Å off the site, and one Sb atom has moved 0.7 Å towards the defect's site."], "on_the_method": {"known_error": "Only two deep acceptors' levels were checked, which were 0.06 and 0.13 eV deeper than measured."}}, "run_times": {"this_property": ["Our DFT code, r²SCAN single point (20 atoms, 24 k-points): 19 s on 4 vCPUs (AMD EPYC).", "Our DFT code, r²SCAN single point (20 atoms, 100 k-points): 16 s on 16 vCPUs (AMD EPYC).", "Our DFT code, r²SCAN single point with band energies, 3 runs (20 atoms, 24 k-points): from 8 s (bands at 15 k-points) to 13 s (bands at 70 k-points) on 16 vCPUs (AMD EPYC), summing to 33 s.", "Our DFT code, HSE06 single point with band energies (20 atoms, 24 k-points, bands at 3 k-points): 2.0 min on 32 vCPUs (Intel Xeon).", "Our DFT code, r²SCAN single point with band energies (20 atoms, 50 k-points, bands at 4 k-points): 13 s on 16 vCPUs (Intel Xeon).", "Our DFT code, r²SCAN DFPT Γ-point phonons, permittivity and Born charges with their ground state (20 atoms, 36 k-points, further k-points of its own for the field's response): 4.0 min on 16 vCPUs (Intel Xeon).", "pydefect, finite-size charge corrections, 13 runs: 2 to 3 s each on 4 vCPUs, summing to 30 s.", "Its runs, timed or not, include those on the perfect crystal, and the semilocal search for the defect's structures."]}}